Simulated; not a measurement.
{"formula": "Cr4GeSiC2", "space_group": "P-6m2", "property": "magnetic moments under pressure", "method": {"name": "r²SCAN, from cells of slightly less and more volume with the shape and atoms relaxed, at 0 K", "program": "dft", "known_error": "In our tests of r²SCAN on three strongly magnetic metals, the net moment's fall with pressure was within 12% of the measured one in two of them, but three times too small in YFe₂, and in 29 crystals whose d ln m/d ln V was 1 or more, another meta-GGA found no magnetic order in half, and typically differed by a factor of two in the rest."}, "notes": ["r²SCAN can give V, Cr or Mn moments that are too large, or that the real metal lacks, and may then make it far too soft. In one test, on ten metals in which a third or more of the atoms were of those elements and had at least 1 μB, three bulk moduli were 24 to 43% below the measured ones, and the rest within 18%.", "The remaining notes are on the crystal's structure and ground state.", "r²SCAN puts the magnetic metals Cr, Fe and Co too low in energy beside many of their compounds, so one that has been made can seem unstable, most of all where that element is among its competing phases.", "r²SCAN can give a metal moments that are too large, or that the real one lacks, and can choose the wrong order."], "structure": {"cell": {"a": 2.96, "c": 11.92}, "sites": [["Cr", "2g", 0, 0, 0.3435], ["Cr", "2h", "1/3", "2/3", 0.1666], ["Ge", "1a", 0, 0, 0], ["Si", "1d", "1/3", "2/3", 0.5], ["C", "2i", "2/3", "1/3", 0.256]], "relaxed_in": "r²SCAN", "starting_structure": "a calculated one from the Open Quantum Materials Database"}, "values": {"log_moment_slope_with_log_volume": 2.64, "hydrostatic_bulk_modulus_GPa": 137}, "ground_state": {"method": "r²SCAN", "program": "dft", "energy_above_hull_meV_per_atom": 45, "magnetic_order": "ferrimagnetic"}, "notes_on_the_results": {"notes": ["With 2% less and more volume (steps of 0.02 in ln V), and the shape and atoms relaxed, in the same magnetic order, the pressure changes by +2.95 and −2.53 GPa, which is a bulk modulus of 137 GPa. Each 1% of volume changes a by 0.40% and c by 0.20%.", "The integral of the spin density's size, which is 1.03 μB per atom, changes by −5.16% when squeezed and by +5.40% when stretched, so d ln m/d ln V is 2.64. The net moment changes by +0.129 and −0.109 μB per formula unit."]}, "run_times": {"this_property": ["r²SCAN relaxation in a fixed cell, 5 runs (8 atoms, 1,445 k-points, spin-polarised): from 24 s (1 step) to 36 s (3 steps) on 16 vCPUs (Intel Xeon), summing to 2.5 min."]}}